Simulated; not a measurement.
{"formula": "SrCaLaSbO6", "space_group": "Pc", "property": "electric field gradients and quadrupole couplings", "method": {"name": "r²SCAN", "program": "dft", "known_error": "In our tests on 74 crystals, 83 quadrupole couplings of various elements lay typically 10% from the measured ones, and within 25% four times in five, though small ones can be far off."}, "notes": ["The gradients are for atoms at rest. Vzz is the tensor's principal value of largest size. A coupling is the size of eQVzz/h, for the isotope's tabulated quadrupole moment Q (Stone, IAEA, INDC(NDS)-0833, 2021). A site's number counts its element's sites in the structure's order.", "Spin–orbit coupling is left out, which can move the gradients at and beside Sb. In our tests it moved some heavy elements' by next to nothing, and Bi's in Bi₂Se₃ by over half.", "The remaining notes are on the crystal's structure and ground state.", "The gap in r²SCAN is typically 20 to 30% too narrow, by our tests."], "caution": "Some of these results are doubtful; see the notes after them.", "structure": {"cell": {"a": 5.767, "b": 5.931, "c": 10.051, "beta": 124.88}, "sites": [["Sr", "2a", 0, 0.2077, 0], ["Ca", "2a", 0.2615, 0.2449, 0.7501], ["La", "2a", 0.5228, 0.3019, 0.4978], ["Sb", "2a", 0.7616, 0.2488, 0.2505], ["O", "2a", 0.0984, 0.2163, 0.4804], ["O", "2a", 0.4425, 0.291, 0.0194], ["O", "2a", 0.5315, 0.0674, 0.3018], ["O", "2a", 0.6254, 0.481, 0.8066], ["O", "2a", 0.878, 0.0326, 0.6934], ["O", "2a", 0.9918, 0.4433, 0.2071]], "relaxed_in": "r²SCAN", "starting_structure": "a calculated one from the Alexandria database"}, "values": {"sites": {"Sr": {"Vzz_1e21_V_per_m2": -5.39, "asymmetry": 0.11, "isotope": "87Sr", "quadrupole_coupling_size_MHz": 39.8, "highest_NQR_line_MHz": 6.62}, "Ca": {"Vzz_1e21_V_per_m2": -0.62, "asymmetry": 0.93, "isotope": "43Ca", "quadrupole_coupling_size_MHz": 0.609, "highest_NQR_line_MHz": 0.118}, "La": {"Vzz_1e21_V_per_m2": -12.3, "asymmetry": 0.32, "isotope": "139La", "quadrupole_coupling_size_MHz": 61.4, "highest_NQR_line_MHz": 13.0}, "Sb": {"Vzz_1e21_V_per_m2": -1.77, "asymmetry": 0.65, "Vzz_axis": "at 20° to its shortest bond (to O)", "isotope": "121Sb", "quadrupole_coupling_size_MHz": 23.2, "highest_NQR_line_MHz": 6.5}, "O1": {"Vzz_1e21_V_per_m2": 6.89, "asymmetry": 0.05, "isotope": "17O", "quadrupole_coupling_size_MHz": 4.27, "highest_NQR_line_MHz": 1.28}, "O2": {"Vzz_1e21_V_per_m2": 6.99, "asymmetry": 0.24, "isotope": "17O", "quadrupole_coupling_size_MHz": 4.32, "highest_NQR_line_MHz": 1.28}, "O3": {"Vzz_1e21_V_per_m2": 6.82, "asymmetry": 0.18, "isotope": "17O", "quadrupole_coupling_size_MHz": 4.22, "highest_NQR_line_MHz": 1.26}, "O4": {"Vzz_1e21_V_per_m2": 6.5, "asymmetry": 0.56, "isotope": "17O", "quadrupole_coupling_size_MHz": 4.02, "highest_NQR_line_MHz": 1.14}, "O5": {"Vzz_1e21_V_per_m2": 7.25, "asymmetry": 0.23, "isotope": "17O", "quadrupole_coupling_size_MHz": 4.49, "highest_NQR_line_MHz": 1.33}, "O6": {"Vzz_1e21_V_per_m2": 6.59, "asymmetry": 0.53, "isotope": "17O", "quadrupole_coupling_size_MHz": 4.08, "highest_NQR_line_MHz": 1.17}}}, "ground_state": {"method": "r²SCAN", "program": "dft", "energy_above_hull_meV_per_atom": 0, "magnetic_order": "none"}, "notes_on_the_results": {"notes": ["By Löwdin's projections, Sb's p orbital along the axis of Vzz holds 0.60 electrons, and the two across it 0.60 each on average. These counts move charge from anions to cations, so they compare only between sites with like neighbours, and to about 0.03 electron. In our tests an imbalance of under 0.2 electron followed the gradient poorly.", "Where the asymmetry is near 1, Vzz's sign and axis say little."]}, "run_times": {"this_property": ["r²SCAN single point with electric field gradients (20 atoms, 150 k-points): 15 s on 16 vCPUs (AMD EPYC).", "r²SCAN single point (20 atoms, 150 k-points): 20 s on 16 vCPUs (AMD EPYC).", "Together these used 9.3 vCPU-minutes."]}}